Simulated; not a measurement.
{"formula": "Lu2MnSe4", "space_group": "Fd-3m", "property": "dielectric response", "method": {"name": "r²SCAN+rVV10 finite displacements for the vibrations and the Born charges, by forces and Berry phases, and PBEsol+U (U = 3.9 eV on Mn) perturbation theory for the electronic permittivity, at 0 K, in its magnetic order and averaged over that order's domains", "program": "dft", "known_error": "In our tests on magnetic insulators, nearly all with a U, PBEsol's electronic permittivity on its own structures was typically 17% above the measured one (17 crystals, whose mean errors ran from 5 to 40%), and in CrN, where it stood in as it does here, both permittivities were about 35% above those of one measured film."}, "notes": ["The indices and the reflectance, at normal incidence, hold well below the gap and above the vibrations, and the polarisability is by Clausius and Mossotti's relation.", "Tensors have x along a and y in the plane of a and b, and a Born tensor is that of the atom at its site's listed position, with a row for each direction of the field.", "The listed frequencies are harmonic, at Γ and transverse, with each degenerate set given once. Stability away from Γ wasn't calculated.", "The remaining notes are on the crystal's structure and ground state.", "Without a U, the gap in r²SCAN+rVV10 of a compound with moments on an open d shell can be several times too narrow.", "r²SCAN+rVV10 can choose the wrong magnetic order, or give one to a crystal that really has none."], "caution": "Some of these results are doubtful; see the notes after them.", "structure": {"origin_choice": 2, "cell": {"a": 11.35}, "sites": [["Lu", "16c", 0, 0, 0], ["Mn", "8b", 0.375, 0.375, 0.375], ["Se", "32e", 0.2457, 0.2457, 0.2457]], "relaxed_in": "r²SCAN+rVV10", "starting_structure": "a calculated one from the Materials Project"}, "values": {"static_permittivity": 13.5, "electronic_permittivity": 7.13, "ionic_permittivity": 6.32, "refractive_index": 2.67, "principal_refractive_indices": [2.67, 2.67, 2.67], "birefringence": 0.0, "reflectance_below_the_gap": 0.207, "electronic_polarisability_Å3_per_formula_unit": 29.3, "static_permittivity_tensor": [[13.5, 0, 0], [0, 13.5, 0], [0, 0, 13.5]], "electronic_permittivity_tensor": [[7.13, 0, 0], [0, 7.13, 0], [0, 0, 7.13]], "born_charges_e": [{"site": "Lu", "mean": 3.62, "tensor": [[3.62, 0.43, 0.43], [0.43, 3.62, 0.43], [0.43, 0.43, 3.62]]}, {"site": "Mn", "mean": 2.44}, {"site": "Se", "mean": -2.42, "tensor": [[-2.42, -0.24, -0.24], [-0.24, -2.42, -0.24], [-0.24, -0.24, -2.42]]}], "infrared_active_frequencies_cm-1": [70, 135, 168, 206], "permittivity_that_each_adds": [0.07, 4.64, 0.01, 1.59], "other_optical_frequencies_cm-1": [44, 70, 114, 127, 129, 141, 143, 160, 161, 209, 211, 214], "highest_polar_longitudinal_frequency_cm-1": 237}, "ground_state": {"method": "r²SCAN+rVV10", "program": "dft", "energy_above_hull_meV_per_atom": 9, "magnetic_order": "antiferromagnetic"}, "notes_on_the_results": {"notes": ["Perturbation theory here doesn't take r²SCAN with spin, so the electronic permittivity is PBEsol+U's, on the same structure. HSE06 gave no electronic permittivity. The response to a field didn't converge with the k-points of our usual mesh, and no finer one was run. So PBEsol stood in for HSE06, with a U of 3.9 eV on Mn. In our tests PBEsol+U's value was 8 to 34% above HSE06's in seven magnets, and 81% in one with a narrow gap, so it doesn't compare well with another crystal's in HSE06.", "Of the 6.32 that the ions add to the mean permittivity, 4.64 comes from the vibration at 135 cm⁻¹ (kinetic energy 56% Se and 44% Lu) and 1.59 from that at 206 cm⁻¹ (57% Se and 39% Mn). The polar vibrations' mean frequency, weighted by what each adds and taken over inverse squares, is 146 cm⁻¹.", "The lowest optical vibration's kinetic energy is 69% Lu and 31% Se, and the highest one's 56% Se and 44% Mn.", "The structure's symmetry forbids piezoelectricity.", "For comparison, the crystal was relaxed again and calculated wholly in PBEsol, with a U of 3.9 eV on Mn, without dispersion forces. Its volume there is 0.1% smaller. Its gap on the k-mesh is then 1.18 eV. That gives a mean electronic permittivity of 7.14 and a static one of 14.2, with the lowest vibration at 40 cm⁻¹. That relaxation, and any run in PBEsol with phonons or Berry phases, count in this record's times, but not in its values.", "A separate calculation in HSE06, on the structure that is given, and free to go on to a finer k-mesh, gave a mean electronic permittivity of 5.98."]}, "run_times": {"this_property": ["r²SCAN+rVV10 finite-difference Γ-point phonons with their ground state (28 atoms, 36 k-points, spin-polarised): 13 min on 16 vCPUs (AMD EPYC).", "r²SCAN+rVV10 single point with Berry-phase polarisation, 16 runs (28 atoms, 48 k-points, spin-polarised): 33 s to 2.6 min each on 16 vCPUs, summing to 26 min.", "HSE06 single point (28 atoms, 8 k-points, spin-polarised): 56 s on 16 vCPUs (AMD EPYC).", "HSE06 DFPT permittivity and Born charges with their ground state (28 atoms, 8 k-points, spin-polarised): 74 min on 32 vCPUs (AMD EPYC).", "PBEsol+U single point (28 atoms, 18 k-points, spin-polarised): 30 s on 4 vCPUs (AMD EPYC).", "PBEsol+U single point, 2 runs (28 atoms, 64 k-points, spin-polarised): 16 to 22 s each on 16 vCPUs (AMD EPYC).", "PBEsol+U single point with band energies, 4 runs (28 atoms, 64 k-points, spin-polarised): from 17 s (bands at 5 k-points) to 71 s (bands at 44 k-points) on 16 vCPUs (AMD EPYC), summing to 3.0 min.", "PBEsol+U DFPT permittivity and Born charges with their ground state (28 atoms, 36 k-points, further k-points of its own for the field's response, spin-polarised): 2.8 min on 16 vCPUs (AMD EPYC).", "PBEsol+U relaxation (28 atoms, 18 k-points, spin-polarised, 4 steps): 19 s on 16 vCPUs (AMD EPYC).", "PBEsol+U DFPT Γ-point phonons, permittivity and Born charges with their ground state (28 atoms, 36 k-points, 384-point k-mesh for the field's response in a reduced basis, spin-polarised): 2.0 h on 32 vCPUs (Intel Xeon).", "Together these used 116 vCPU-hours."]}}